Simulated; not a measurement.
{"formula": "CaBiO2F", "space_group": "P2_1/m", "property": "electric field gradients and quadrupole couplings", "method": {"name": "r²SCAN", "program": "dft", "known_error": "In our tests on 74 crystals, 83 quadrupole couplings of various elements lay typically 10% from the measured ones, and within 25% four times in five, though small ones can be far off."}, "notes": ["The gradients are for atoms at rest. Vzz is the tensor's principal value of largest size. A coupling is the size of eQVzz/h, for the isotope's tabulated quadrupole moment Q (Stone, IAEA, INDC(NDS)-0833, 2021, and for Bi arXiv:2503.19488). A site's number counts its element's sites in the structure's order. The gradients are calculated with harder PAW data than usual, which can change the gradients at elements other than Bi by about a tenth.", "Spin–orbit coupling is left out, which can move the gradients at and beside Bi. In our tests it moved some heavy elements' by next to nothing, and Bi's in Bi₂Se₃ by over half.", "The remaining notes are on the crystal's structure and ground state.", "With spin–orbit coupling a gap in r²SCAN is usually too narrow, so it needn't be nearer the real one than the gap without."], "values": {"sites": {"Ca": {"Vzz_1e21_V_per_m2": 3.02, "asymmetry": 0.47, "isotope": "43Ca", "quadrupole_coupling_size_MHz": 2.98, "highest_NQR_line_MHz": 0.624}, "Bi": {"Vzz_1e21_V_per_m2": -61.0, "asymmetry": 0.3, "Vzz_axis": "at 33° to its shortest bond (to O)", "isotope": "209Bi", "quadrupole_coupling_size_MHz": 622, "highest_NQR_line_MHz": 103}, "O1": {"Vzz_1e21_V_per_m2": -5.81, "asymmetry": 0.19, "isotope": "17O", "quadrupole_coupling_size_MHz": 3.6, "highest_NQR_line_MHz": 1.07}, "O2": {"Vzz_1e21_V_per_m2": 6.74, "asymmetry": 0.28, "isotope": "17O", "quadrupole_coupling_size_MHz": 4.17, "highest_NQR_line_MHz": 1.23}, "F": {"Vzz_1e21_V_per_m2": 1.54, "asymmetry": 0.06}}}, "structure": {"cell": {"a": 6.124, "b": 3.955, "c": 7.905, "beta": 118.42}, "sites": [["Ca", "2e", 0.2131, 0.25, 0.4583], ["Bi", "2e", 0.2148, 0.25, 0.9563], ["O", "2e", 0.9637, 0.25, 0.0864], ["O", "2e", 1.0362, 0.25, 0.6611], ["F", "2e", 0.5271, 0.25, 0.3781]], "relaxed_in": "r²SCAN", "starting_structure": "a calculated one from the Open Quantum Materials Database"}, "ground_state": {"method": "r²SCAN", "program": "dft", "energy_above_hull_meV_per_atom": 51, "magnetic_order": "none"}, "notes_on_the_results": {"notes": ["By Löwdin's projections, Bi's p orbital along the axis of Vzz holds 0.75 electrons, and the two across it 0.56 each on average. These counts move charge from anions to cations, so they compare only between sites with like neighbours, and to about 0.03 electron. In our tests an imbalance of under 0.2 electron followed the gradient poorly.", "The remaining notes are on the crystal's structure and ground state.", "Without spin–orbit coupling, a wide gap in r²SCAN of an oxide of Bi is typically within about 10% of the measured edge of absorption."]}, "run_times": {"this_property": ["r²SCAN single point with electric field gradients (10 atoms, 240 k-points, 800 eV cutoff): 32 s on 4 vCPUs (AMD EPYC).", "r²SCAN single point (10 atoms, 240 k-points): 17 s on 4 vCPUs (AMD EPYC).", "Together these used 3.3 vCPU-minutes."]}}